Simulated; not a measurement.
{"formula": "Sc5SnTe5", "space_group": "C2/m", "property": "electric field gradients and quadrupole couplings", "method": {"name": "r²SCAN+rVV10", "program": "dft", "known_error": "In our tests on 74 crystals, 83 quadrupole couplings of various elements lay typically 10% from the measured ones, and within 25% four times in five, though small ones can be far off."}, "notes": ["The gradients are for atoms at rest. Vzz is the tensor's principal value of largest size. A coupling is the size of eQVzz/h, for the isotope's tabulated quadrupole moment Q (Stone, IAEA, INDC(NDS)-0833, 2021). A site's number counts its element's sites in the structure's order.", "Spin–orbit coupling is left out, which can move the gradients at and beside Sn and Te. In our tests it moved some heavy elements' by next to nothing, and Bi's in Bi₂Se₃ by over half."], "caution": "Some of these results are doubtful; see the notes after them.", "structure": {"cell": {"a": 13.05, "b": 5.854, "c": 8.233, "beta": 108.4}, "sites": [["Sc", "2a", 0, 0, 0], ["Sc", "4i", 0.3379, 0, 0.1683], ["Sc", "4i", 0.3378, 0, 0.6699], ["Sn", "2b", 0, 0.5, 0], ["Te", "2d", 0, 0.5, 0.5], ["Te", "4i", 0.1671, 0, 0.3358], ["Te", "4i", 0.1671, 0, 0.8317]], "relaxed_in": "r²SCAN+rVV10", "starting_structure": "a calculated one from the Alexandria database"}, "values": {"sites": {"Sc1": {"Vzz_1e21_V_per_m2": -2.31, "asymmetry": 0.33, "Vzz_axis": "along b (towards a neighbouring Sn)", "isotope": "45Sc", "quadrupole_coupling_size_MHz": 12.3, "highest_NQR_line_MHz": 2.6}, "Sc2": {"Vzz_1e21_V_per_m2": -1.69, "asymmetry": 0.99, "isotope": "45Sc", "quadrupole_coupling_size_MHz": 8.98, "highest_NQR_line_MHz": 1.72}, "Sc3": {"Vzz_1e21_V_per_m2": -1.35, "asymmetry": 0.46, "Vzz_axis": "along its bonds to Sn and Te", "isotope": "45Sc", "quadrupole_coupling_size_MHz": 7.19, "highest_NQR_line_MHz": 1.51}, "Sn": {"Vzz_1e21_V_per_m2": 3.09, "asymmetry": 0.19}, "Te1": {"Vzz_1e21_V_per_m2": -11.4, "asymmetry": 0.11}, "Te2": {"Vzz_1e21_V_per_m2": -4.11, "asymmetry": 0.23}, "Te3": {"Vzz_1e21_V_per_m2": -4.68, "asymmetry": 0.02}}}, "ground_state": {"method": "r²SCAN+rVV10", "program": "dft", "energy_above_hull_meV_per_atom": 19, "magnetic_order": "none"}, "notes_on_the_results": {"notes": ["At Sn, Te1, Te2 and Te3, a coarser mesh of k-points may change the gradient by up to a quarter, or by 0.04 × 10²¹ V/m² where it is small.", "Where the asymmetry is near 1, Vzz's sign and axis say little."]}, "run_times": {"this_property": ["r²SCAN+rVV10 single point with electric field gradients, 2 runs (11 atoms): 17 s (288 k-points) and 29 s (672 k-points) on 16 vCPUs (AMD EPYC)."]}}